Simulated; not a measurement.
{"formula": "CeInSiS4", "space_group": "P-1", "property": "band gap", "method": {"name": "HSE06, without phonons or spin–orbit coupling", "program": "dft", "known_error": "We have no test on such magnets, and in our tests on 44 magnetic insulators of 3d metals HSE06 missed the measured gap by 0.7 eV on average."}, "notes": ["Whether the gap is direct is judged in the zone of the magnetic cell, which is twice as large as the crystal's primitive cell and folds its bands.", "HSE06 with spin–orbit coupling isn't set up here for magnets.", "Spin–orbit coupling, which is left out, splits a partly filled f shell, and may change this gap markedly.", "The remaining notes are on the crystal's structure and ground state.", "r²SCAN leaves the 4f electron of trivalent Ce at the Fermi level, which can make an insulator a metal. A partly filled 4f shell has several states in r²SCAN, and a calculation can end in one that is up to 0.1 eV per atom above the lowest.", "r²SCAN+rVV10 can choose the wrong magnetic order, or give one to a crystal that really has none."], "structure": {"cell": {"a": 6.535, "b": 6.541, "c": 8.531, "alpha": 89.21, "beta": 72.13, "gamma": 87.65}, "sites": [["Ce", "2i", 0.2369, 0.2318, 0.445], ["In", "2i", 0.2651, 0.257, 0.9286], ["Si", "2i", 0.212, 0.7503, 0.6902], ["S", "2i", 0.0071, 0.499, 0.7233], ["S", "2i", 0.0067, 0.9932, 0.263], ["S", "2i", 0.3958, 0.7646, 0.4351], ["S", "2i", 0.4062, 0.7365, 0.8458]], "relaxed_in": "r²SCAN+rVV10", "starting_structure": "a calculated one from the Alexandria database"}, "values": {"band_gap_eV": 2.72, "gap_type": "direct", "least_direct_gap_eV": 2.72, "band_gap_with_spin_orbit_eV": null}, "ground_state": {"method": "r²SCAN+rVV10", "program": "dft", "energy_above_hull_meV_per_atom": 41, "band_gap_eV": 0.99, "magnetic_order": "antiferromagnetic"}, "notes_on_the_results": {"notes": ["The remaining notes are on the crystal's structure and ground state.", "The crystal's relaxation began in space group P2_1/m with 14 atoms in the primitive cell, and didn't keep that symmetry."]}, "run_times": {"this_property": ["HSE06 single point with band energies (28 atoms, 12 k-points, bands at 8 k-points, spin-polarised): 73 min on 32 vCPUs (Intel Xeon)."]}}